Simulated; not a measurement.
{"title": "A matched pair for the selective deposition of Mo: MoO₂(acac)₂, with Hacac as the inhibitor, on Mo(110) and on Al₂O₃", "precursor": "MoO₂(acac)₂ [bis(acetylacetonato)dioxomolybdenum]", "inhibitor": "Hacac [acetylacetone (enol)]", "co-reactant": "H₂ [hydrogen]", "series": ["Selective deposition: MoO₂(acac)₂ [bis(acetylacetonato)dioxomolybdenum], after each inhibitor, on two surfaces. The first is bare Mo(110), and the second is amorphous Al₂O₃ with 7.2 OH per nm²"], "method": "Plane-wave PAW DFT, on periodic slabs. Learned potentials quenched any glass and proposed the poses and paths, and r²SCAN+rVV10 refined the lowest, so it gives the structures, bond lengths and charges. The other functionals' energies are single points on those structures, with hybrids only where the slab has a gap. A lower pose or path may exist, and only a few sorts of first reaction were searched. On a layer those were up to three sorts at what is left of the surface, and one attack on the inhibitor.", "known_errors": "Such calculations failed our test of whether they predict a measured selectivity. A kinetic rule, which we fixed beforehand, turned their energies into a call of growth on one surface, on the other, or with no selectivity. It was right for 22 of 50 published cases (44%), where always saying “no selectivity” is right for 25. Of the 25 selective cases it got 6 and had 3 backwards, and it called 9 of the other 25 selective. Where all the functionals agreed it was right for 19 of 38. On 24 further cases it got 11, as does that same guess. This tests the slabs, the energies and that rule together, and says nothing of any one energy's accuracy. The simpler comparisons of rates that are given here weren't tested themselves, and neither they nor the methods' agreement should be read as a forecast of whether or where a film grows. Each surface is one small, ideal patch, which is taken to stay as it is. A rate is that of the most reactive site that was found, however scarce, so a face with few such sites can seem as reactive as one with many. Steps, grain boundaries, dirt, later reactions, the precursor's decomposition in the gas and the growth of nuclei are left out, so a ratio of first steps' rates isn't a film's selectivity. This method's transition states missed our check against measurements: r²SCAN+rVV10 put 18 of 19, mostly of small molecules on silicon and metals, lower against the gas than experiments do, and was off by 0.38 eV on average (76% of their mean size, or 3.7 decades in a rate at 250 °C), and rev-vdW-DF2 by 0.30 eV (59%). A second check judged r²SCAN+rVV10's mean errors by pass marks that we fixed beforehand. Its measurements are mostly of small molecules, and its desorptions mostly of weakly bound ones, near 200 K. The 55 free-energy barriers to desorption from metals were 22% off, mostly too high, which passes, but is no better than guessing one value for all (rev-vdW-DF2 was 30% off, mostly too low, and misses). Without Au and Ag r²SCAN+rVV10's error is 32%, which would miss. The 31 on bare oxides and graphite were 18% off, which passes (rev-vdW-DF2 was 29% off, and misses). The 20 prefactors of desorption were 1.5 decades off, mostly too high, which only just passes, but is no better than guessing one value for all. The 16 free-energy barriers to a first reaction on metals were 26% off, mostly too low, which misses (rev-vdW-DF2 was 26% off, mostly too low, and misses). The 14 free-energy barriers to a layer's decomposition on metals were 51% off, mostly too high, which misses, and is no better than guessing one value for all (rev-vdW-DF2 was 50% off, and misses). The worst was four times too high, in a perfect layer that left its fragments no free site, and 3 more layers gave no value. The 10 chances that a precursor reacts at a collision were 4.2 decades off, too high in 8, which misses, and is no better than guessing one value for all (rev-vdW-DF2 was 4.0 decades off, too high in 8, and misses). About half of those references are our estimates from the dose that saturates a face, whereas the calculation is for its best site. The 12 chances that H₂ or CH₄ reacts at a collision with a metal were 1.6 decades off, too high in 12, which passes (rev-vdW-DF2 was 1.0 decades off, too high in 10, and passes). The 43 full layers' densities were 27% off, which misses. On metals the outcome was right for 42 of 43 molecules that react on heating, and 18 of 27 that leave whole, which misses. Another 5 of its slowest cases hadn't ended. No rate was checked for a precursor of Mo, Ru or Hf, on a native oxide, or for any precursor on a layer. The Al₂O₃ slab isn't in its lowest form. The values here count from the slab as it was prepared, unless they say otherwise.", "definitions": "Energies are electronic ones, in eV, with no zero-point term. A binding energy, a top and a reaction energy count from the surface and the molecule apart, and are negative where they lie lower. A reaction's top is its highest saddle, or what stands in for one, and its products may lie higher still. Its barrier is that top above the whole molecule's bound state, as it's given. No barrier was searched between that state and the gas or a path's start, so the desorption barrier is taken as the binding's size. A reaction's values are those of the site where its path was followed, and its product may lie lower at another. A table of the fastest reaction's rates takes each method's own fastest at each temperature. But on a layer each reaction's way in from the gas was followed too, and gives the top where it's the harder step. A layer's loss counts from the intact layer, with any co-reactant apart. It's that of one of the better-held molecules, so a weaker one may go sooner, and the last ones later. A method that has no value for it is given r²SCAN+rVV10's in the fates. Those and the uptakes are a freshly dosed layer's, before any co-reactant. A star marks what is bound to the surface, and ·H a molecule or ligand that has taken up a hydrogen.", "rates": {"about": "Rates are by transition-state theory, from each named method's energies on r²SCAN+rVV10's structures, with a value for each temperature. The spread is the range of the methods' logarithms. rev-vdW-DF2 and optB88-vdW are close kin, so their agreement shows little. Gases are ideal, with their translation, rigid rotation, symmetry number and spin. Calculated vibrations are r²SCAN+rVV10's harmonic ones, of the whole molecule and of the surface's light atoms that it engages. A small imaginary one counts as real, and any under 50 cm⁻¹ is raised to that. Estimated vibrations come from a rule of ours, which turns a gas's rigid motions into soft vibrations and is fitted to calculated ones, so their prefactors are only typical ones. On 919 calculated states, most of them outside that fit, it misses the free energy's thermal part by 12% on average (about 13-fold in a rate at 280 °C), and by far more with bulky ligands, so it's shifted to match a like calculated state where there is one. For a bulky precursor that is bonded or reacting on an insulator's layer, that shift instead comes from fits of ours to how tightly its structure is held, made on about 4,000 calculated states. With each face left out in turn, they miss those states' thermal part by 5% on average (about threefold in a rate at 250 °C). They're less sure in the most crowded states, and at a top that is no saddle. On a conductor's layer the same fits are used, and are less sure, since they were made on insulators. They're corrected there by half of their mean miss on the clean face, for that precursor or else for others. Every site is taken to cover 0.2 nm², to match the calculated one, to ignore its neighbours and to trap each molecule that strikes it while it's empty. Desorption follows from that by detailed balance. “At once” marks a constant over kT/h, about 10¹³ s⁻¹, where this theory fails and no spread is given. A reaction's rate is how fast an unreacted site is converted for good, if that were its only reaction. A product can fall back until its by-product leaves, or until a further step uses it up, which is assumed to take a second. Only the time that a site spends unreacted is counted, so a rate can exceed that step's. A layer's group that leaves as a molecule counts as lost only once it's in the gas. An H atom that splits off an arriving molecule on a metal is assumed not to return. The rate includes the wait for a molecule, so it can't exceed the collisions, and methods that all reach that limit may still differ on the barrier. Tunnelling, other conformers and a weakly bound molecule's free gliding are left out, so the spread isn't the whole error. These are single steps on an ideal face, and not rates of growth.", "celsius": [150, 250, 350], "pressures_Pa": {"precursor": 10, "inhibitor": 100, "co-reactant": 100}}, "surfaces": {"Mo(110)": {"is": "bare Mo(110)", "work_function_eV": {"r²SCAN+rVV10": 4.75}}, "Al₂O₃": {"is": "amorphous Al₂O₃ with 7.2 OH per nm²", "note": "This is one patch of 1.1 nm² of one glass, whose sites differ from each other and from other patches'.", "slab's_band_edges_from_the_vacuum_eV": {"r²SCAN+rVV10": {"highest_filled": -6.72, "lowest_empty": -2.13}, "HSE06-D3(BJ)": {"highest_filled": -7.6, "lowest_empty": -1.92}}}}, "precursor_on_the_clean_surfaces": {"Mo(110)": {"cell": "1.54 nm², 88 atoms before the gas, 3×3 k-points and 540 eV", "doubts": ["Some of these results are doubtful; see the notes after them."], "whole_molecule": {"held_by": "3 bonds between its Mo and the face's Mo, 7 bonds between its O and the face's Mo and 4 bonds between its C and the face's Mo", "shortest_distances_Å": {"its Mo to the face's Mo": 2.65, "its O to the face's Mo": 2.0, "its C to the face's Mo": 2.25}, "its_most_stretched_bond": "Mo–O, by 22%", "bader_charge_of_the_bound_molecule_e": -2.66, "binding_energy_eV": {"r²SCAN+rVV10": -6.31, "rev-vdW-DF2": -5.73, "optB88-vdW": -5.69, "spread": "0.62 eV (10%)"}, "vibrations": "calculated", "desorption": {"log10_prefactor_per_second_at_250_C": 22.5, "log10_rate_constant_per_second": {"r²SCAN+rVV10": [-52.9, -38.5, -28.7], "rev-vdW-DF2": [-46.1, -32.9, -24.1], "optB88-vdW": [-45.5, -32.5, -23.7], "spread": [7.4, 6.0, 5.0]}}}, "fastest_reaction_by_r²SCAN+rVV10_at_250_C": {"equation": "MoO₂(acac)₂ → C₁₀H₁₃MoO₆* + H*, by C–H scission", "doubts": ["Some of these results are doubtful; see the notes after them."], "sort": "scission of one of its C–H bonds", "lengths_at_its_top_Å": {"C–H, parting": 1.47}, "bader_charge_of_the_gas's_atoms_at_its_end_e": -3.12, "reaction_energy_eV": {"r²SCAN+rVV10": -7.45, "rev-vdW-DF2": -6.67, "optB88-vdW": -6.62, "spread": "0.83 eV (11%)"}, "vibrations": "calculated", "notes_on_the_results": {"doubts": ["Its reaction energy is that of a lower form of the product, to which no way was calculated."]}}, "other_reactions": [{"equation": "MoO₂(acac)₂ → MoO(acac)₂* + O*", "doubts": ["Some of these results are doubtful; see the notes after them."], "r²SCAN+rVV10": {"reaction_energy_eV": -7.48}, "notes_on_the_results": {"doubts": ["Another proposed path, which might be lower, came to nothing in DFT.", "Its top has no imaginary vibration among the atoms that were moved, so it's very flat, or needs more of the face to move.", "One of its bonds parts where no saddle was located, so its saddle is that of another stage.", "In its product's settled form a further bond (Mo–O) is 33% longer than in the gas, and so has all but parted.", "Its reaction energy is that of a lower form of the product, to which no way was calculated."]}}], "notes_on_the_results": {"doubts": ["The bound molecule has a bond far longer than in the gas (Mo–O, by 22%), so it's only loosely called whole.", "One of its paths starts from a minimum at about -6.7 eV in r²SCAN+rVV10, which lies below the bound molecule but wasn't counted as whole. A molecule that settles there is held more firmly, and may face higher barriers, than is given."]}}, "Al₂O₃": {"cell": "2.22 nm², 222 atoms before the gas, 1×1 k-points and 540 eV", "doubts": ["Some of these results are doubtful; see the notes after them."], "whole_molecule": {"held_by": "1 bond between its O and the face's Al and 1 hydrogen bond between its O and the face's H", "shortest_distances_Å": {"its O to the face's Al": 1.89, "its O to the face's H": 2.28}, "its_most_stretched_bond": "Mo–O, by 3%", "bader_charge_of_the_bound_molecule_e": -0.01, "binding_energy_eV": {"r²SCAN+rVV10": -2.11, "rev-vdW-DF2": -1.88, "optB88-vdW": -2.26, "HSE06-D3(BJ)": -2.2, "ωB97M-V": -2.09, "spread": "0.38 eV (18%)"}, "vibrations": "calculated", "desorption": {"log10_prefactor_per_second_at_250_C": 20.7, "log10_rate_constant_per_second": {"r²SCAN+rVV10": [-3.1, 1.5, 4.6], "rev-vdW-DF2": [-0.3, 3.7, 6.4], "optB88-vdW": [-4.9, 0.0, 3.3], "HSE06-D3(BJ)": [-4.1, 0.6], "ωB97M-V": [-2.9, 1.6, 4.7]}}}, "fastest_reaction_by_r²SCAN+rVV10_at_250_C": {"equation": "O–H* + MoO₂(acac)₂ → O–MoO₂(acac)* + Hacac", "doubts": ["Its top is the highest structure on the lowest way through all that DFT's search calculated, and may be no true saddle.", "Some of these results are doubtful; see the notes after them."], "sort": "exchange of its acac with the face's O–H", "lengths_at_its_top_Å": {"O–H, parting": 0.98, "H–O, forming": 1.65, "Mo–O, forming": 2.08}, "the_same_with_the_product_settled_to_a_lower_form_which_the_rates_do_not_use_eV": {"r²SCAN+rVV10": -0.96, "rev-vdW-DF2": -0.89, "optB88-vdW": -1.06, "HSE06-D3(BJ)": -1.16, "ωB97M-V": -0.93, "spread": "0.27 eV (28%)"}, "vibrations": "calculated", "log10_prefactor_per_second_at_250_C": 12.7, "notes_on_the_results": {"doubts": ["An approximate top stands in for its transition state, so its rate is rough."]}}, "other_reactions": [{"equation": "O–H* + MoO₂(acac)₂ → O–MoO(OH)(acac)₂*", "doubts": ["Some of these results are doubtful; see the notes after them."], "r²SCAN+rVV10": {"reaction_energy_eV": -1.29}, "notes_on_the_results": {"doubts": ["Its top is a constrained structure, and no saddle.", "At 250 °C its product mostly falls back."]}}, {"equation": "MoO₂(acac)₂ → MoO₂(acac)* + acac* (one of its paths)", "doubts": ["Some of these results are doubtful; see the notes after them."], "notes_on_the_results": {"doubts": ["It rises to its products, with no saddle.", "At 250 °C its product mostly falls back.", "Another proposed path, which might be lower, came to nothing in DFT."]}}, {"equation": "MoO₂(acac)₂ → MoO₂(acac)* + acac* (one of its paths)", "r²SCAN+rVV10": {"reaction_energy_eV": -1.23}, "notes_on_the_results": {"doubts": ["No path was found."]}}], "notes_on_the_results": {"doubts": ["One of the face's protons moved to, or well towards, another atom under the bound molecule. The binding includes that, and no barrier to it was searched for.", "D3's coefficients for Mo switch near these structures, by a step of about 0.12 eV for each such atom, so HSE06-D3(BJ)'s values are less sure."]}}}, "inhibitor_on_the_clean_surfaces": {"Mo(110)": {"cell": "1.12 nm², 64 atoms before the gas, 3×3 k-points and 540 eV", "whole_molecule": {"held_by": "2 bonds between its O and the face's Mo and 6 bonds between its C and the face's Mo", "shortest_distances_Å": {"its O to the face's Mo": 2.04, "its C to the face's Mo": 2.22}, "its_most_stretched_bond": "C–O, by 10%", "bader_charge_of_the_bound_molecule_e": -1.25, "binding_energy_eV": {"r²SCAN+rVV10": -2.92, "rev-vdW-DF2": -2.55, "optB88-vdW": -2.43, "spread": "0.49 eV (17%)"}, "vibrations": "calculated", "desorption": {"log10_prefactor_per_second_at_250_C": 20.3, "log10_rate_constant_per_second": {"r²SCAN+rVV10": [-14.8, -8.1, -3.6], "rev-vdW-DF2": [-10.4, -4.5, -0.5], "optB88-vdW": [-9.0, -3.3, 0.4], "spread": [5.8, 4.0]}}}, "fastest_reaction_by_r²SCAN+rVV10_at_250_C": {"equation": "Hacac → C₅H₇O₂* + H*, by C–H scission", "doubts": ["Some of these results are doubtful; see the notes after them."], "sort": "scission of one of its C–H bonds", "lengths_at_its_top_Å": {"C–H, parting": 1.49}, "bader_charge_of_the_gas's_atoms_at_its_end_e": -1.76, "vibrations": "calculated", "log10_prefactor_per_second_at_250_C": 13.2, "notes_on_the_results": {"doubts": ["Its reaction energy is that of a lower form of the product, to which no way was calculated."]}}, "other_reactions": [{"equation": "Hacac → acac* + H*, by O–H scission"}]}, "Al₂O₃": {"cell": "1.11 nm², 111 atoms before the gas, 1×1 k-points and 540 eV", "whole_molecule": {"held_by": "1 bond between its O and the face's Al and 1 hydrogen bond between its O and the face's H", "shortest_distances_Å": {"its O to the face's Al": 1.96, "its O to the face's H": 1.96}, "bader_charge_of_the_bound_molecule_e": -0.01, "binding_energy_eV": {"r²SCAN+rVV10": -1.44, "rev-vdW-DF2": -1.28, "optB88-vdW": -1.52, "HSE06-D3(BJ)": -1.39, "ωB97M-V": -1.5, "spread": "0.24 eV (17%)"}, "vibrations": "calculated", "desorption": {"log10_prefactor_per_second_at_250_C": 18.9, "log10_rate_constant_per_second": {"r²SCAN+rVV10": [3.1, 6.1, 8.2], "rev-vdW-DF2": [5.0, 7.7, 9.5], "optB88-vdW": [2.1, 5.3, 7.5], "HSE06-D3(BJ)": [3.7, 6.6, 8.5], "ωB97M-V": [2.4, 5.6, 7.7], "spread": [2.9, 2.4, 2.0]}}}, "fastest_reaction_by_r²SCAN+rVV10_at_250_C": {"equation": "OH* + Hacac → acac* + H₂O", "sort": "condensation of its O–H with the face's O–H group", "lengths_at_its_top_Å": {"O–H, parting": 1.65, "H–O, forming": 0.99, "Al–O, forming": 2.44}, "reaction_energy_with_the_by_product_in_the_gas_eV": {"r²SCAN+rVV10": -0.27, "rev-vdW-DF2": -0.13, "optB88-vdW": -0.3, "HSE06-D3(BJ)": -0.29, "ωB97M-V": -0.36, "spread": "0.23 eV (85%)"}, "the_same_with_the_product_settled_to_a_lower_form_which_the_rates_do_not_use_eV": {"r²SCAN+rVV10": -0.67, "rev-vdW-DF2": -0.56, "optB88-vdW": -0.74, "HSE06-D3(BJ)": -0.71, "ωB97M-V": -0.78, "spread": "0.22 eV (33%)"}, "desorption_barrier_of_the_by_product_eV": {"r²SCAN+rVV10": 0.91, "rev-vdW-DF2": 0.77, "optB88-vdW": 0.84, "HSE06-D3(BJ)": 0.76, "ωB97M-V": 0.88, "spread": "0.15 eV (16%)"}, "vibrations": "calculated", "log10_prefactor_per_second_at_250_C": 13.1}, "other_reactions": [{"equation": "Hacac → acac* + H*, by O–H scission", "doubts": ["Some of these results are doubtful; see the notes after them."], "notes_on_the_results": {"doubts": ["At 250 °C its product mostly falls back.", "Another proposed path, which might be lower, came to nothing in DFT.", "Its reaction energy is that of a lower form of the product, to which no way was calculated."]}}]}}, "inhibitor_layers": {"Mo(110)": {"form": "a layer of C₅H₇O₂ from Hacac, held by C–Mo and O–Mo bonds (Hacac → C₅H₇O₂* + ½ H₂)", "height_Å": 4.3, "bonds_to_the_face": {"C–Mo": {"for_each_molecule": 4.0, "mean_Å": 2.37}, "O–Mo": {"for_each_molecule": 4.6, "mean_Å": 2.19}}, "share_of_the_face_hidden_from_above": 0.97, "widest_opening_from_above_Å": 0.9, "widest_opening_with_one_missing_Å": 2.8, "energy_of_adding_the_first_eV": {"r²SCAN+rVV10": -3.29, "rev-vdW-DF2": -3.01, "optB88-vdW": -2.99, "spread": "0.30 eV (9%)"}, "loss_by_H₂": {"equation": "C₅H₇O₂* + H₂ → Hacac + H*", "doubts": ["Some of these results are doubtful; see the notes after them."], "reaction_energy_with_the_by_product_in_the_gas_eV": {"r²SCAN+rVV10": 1.3, "rev-vdW-DF2": 1.06, "optB88-vdW": 1.21, "spread": "0.24 eV (18%)"}, "vibrations": "calculated", "log10_rate_per_molecule_per_second": {"r²SCAN+rVV10": [-5.8, -3.1, -1.9], "rev-vdW-DF2": [-5.5, -2.6], "optB88-vdW": [-6.2, -4.4, -3.1]}, "notes_on_the_results": {"doubts": ["The layer is crowded, in that its weakest molecule gains 2.1 eV less than a lone one in r²SCAN+rVV10. Any one molecule's loss can relieve that, so a fast loss may only thin the layer."]}}}, "Al₂O₃": {"form": "a layer of C₅H₇O₂ from Hacac, held by O–Al bonds, in place of some of the face's OH (Hacac + OH* → C₅H₇O₂* + H₂O)", "molecules_in_the_cell": 4, "molecules_per_nm2": 3.6, "height_Å": 4.0, "bonds_to_the_face": {"O–Al": {"for_each_molecule": 2.0, "mean_Å": 1.92}}, "hydrogen_bonds": {"the face's O–H to its O": {"for_each_molecule": 0.5, "mean_Å": 2.01}}, "share_of_the_face_hidden_from_above": 0.92, "widest_opening_from_above_Å": 2.2, "widest_opening_with_one_missing_Å": 2.4, "face's_protons_left_in_the_cell": {"O–H": 4}, "energy_of_adding_the_first_eV": {"r²SCAN+rVV10": -0.67, "rev-vdW-DF2": -0.56, "optB88-vdW": -0.74, "HSE06-D3(BJ)": -0.71, "ωB97M-V": -0.78, "spread": "0.22 eV (33%)"}, "loss_by_heat": {"equation": "C₅H₇O₂* + H* → Hacac", "doubts": ["Some of these results are doubtful; see the notes after them."], "reaction_energy_with_the_by_product_in_the_gas_eV": {"r²SCAN+rVV10": 1.17, "rev-vdW-DF2": 1.03, "optB88-vdW": 1.34, "HSE06-D3(BJ)": 0.94, "ωB97M-V": 1.32, "spread": "0.40 eV (34%)"}, "vibrations": "calculated", "log10_rate_per_molecule_per_second": {"r²SCAN+rVV10": [1.0, 3.4, 5.0], "rev-vdW-DF2": [0.4, 2.9, 4.6], "optB88-vdW": [0.4, 2.8, 4.5], "HSE06-D3(BJ)": [1.9, 4.0, 5.5], "ωB97M-V": [0.4, 2.9, 4.5], "spread": [1.5, 1.2, 1.0]}, "notes_on_the_results": {"doubts": ["The layer is crowded, in that its weakest molecule gains 0.7 eV less than a lone one in r²SCAN+rVV10. Any one molecule's loss can relieve that, so a fast loss may only thin the layer."]}}, "loss_by_H₂": {"equation": "C₅H₇O₂* + H₂ → Hacac + H*", "doubts": ["Some of these results are doubtful; see the notes after them."], "reaction_energy_with_the_by_product_in_the_gas_eV": {"r²SCAN+rVV10": 2.18, "rev-vdW-DF2": 1.85, "optB88-vdW": 2.22, "HSE06-D3(BJ)": 1.83, "ωB97M-V": 2.35, "spread": "0.52 eV (24%)"}, "vibrations": "calculated", "log10_rate_per_molecule_per_second": {"r²SCAN+rVV10": [-17.4, -13.4], "rev-vdW-DF2": [-17.2, -13.2, -10.5], "optB88-vdW": [-17.5, -13.5, -10.7], "HSE06-D3(BJ)": [-16.8, -10.2], "ωB97M-V": [-17.7, -13.3]}, "notes_on_the_results": {"doubts": ["The layer is crowded, in that its weakest molecule gains 0.7 eV less than a lone one in r²SCAN+rVV10. Any one molecule's loss can relieve that, so a fast loss may only thin the layer."]}}}}, "precursor_on_a_full_layer": {"Mo(110)": {"cell": "1.54 nm², with 158 atoms in the slab and its layer, 2×2 k-points and a cutoff of 540 eV", "not_searched": ["No attack on the inhibitor was searched, since none of the usual sorts suits it and this precursor."], "whole_molecule": {"held_by": "no bond or hydrogen bond, going by distances", "shortest_distances_Å": {"its O to an inhibitor's H": 2.33}, "height_of_its_Mo_above_the_undisturbed_layer's_highest_heavy_atom_Å": 2.8, "bader_charge_of_the_bound_molecule_e": -0.16, "binding_energy_eV": {"r²SCAN+rVV10": -0.89, "rev-vdW-DF2": -0.77, "optB88-vdW": -1.09, "spread": "0.32 eV (36%)"}, "vibrations": "estimated", "desorption": {"log10_prefactor_per_second_at_250_C": 18.6, "log10_rate_constant_per_second": {"r²SCAN+rVV10": [9.3, 11.1, 12.3], "rev-vdW-DF2": [10.7, 12.3, "at once"], "optB88-vdW": [6.9, 9.1]}}}, "other_reactions": [{"equation": "MoO₂(acac)₂ → C₁₀H₁₃MoO₆* + H*, by C–H scission", "doubts": ["Some of these results are doubtful; see the notes after them."], "notes_on_the_results": {"doubts": ["Its saddle wasn't followed down to the reactants and the products.", "Its product has a MoC₁₀H₁₃O₆ with no bond to the face or the layer. Whether that would stay wasn't calculated."]}}]}, "Al₂O₃": {"note": "These take the layer as given, though r²SCAN+rVV10 doesn't show it to stay at 150 or 250 or 350 °C.", "cell": "1.11 nm², with 159 atoms in the slab and its layer, 1×1 k-points and a cutoff of 540 eV", "doubts": ["Some of these results are doubtful; see the notes after them."], "not_searched": ["No attack on the inhibitor was searched, since none of the usual sorts suits it and this precursor.", "The clean face's reaction MoO₂(acac)₂ → MoO₂(acac)* + acac* wasn't searched here.", "The clean face's reaction O–H* + MoO₂(acac)₂ → O–MoO(OH)(acac)₂* wasn't searched here."], "whole_molecule": {"held_by": "no bond or hydrogen bond, going by distances", "shortest_distances_Å": {"its O to an inhibitor's H": 2.34}, "height_of_its_Mo_above_the_undisturbed_layer's_highest_heavy_atom_Å": 2.0, "bader_charge_of_the_bound_molecule_e": -0.03, "binding_energy_eV": {"r²SCAN+rVV10": -0.76, "rev-vdW-DF2": -0.71, "optB88-vdW": -1.05, "HSE06-D3(BJ)": -0.85, "spread": "0.34 eV (45%)"}, "vibrations": "estimated", "desorption": {"log10_prefactor_per_second_at_250_C": 18.6, "log10_rate_constant_per_second": {"r²SCAN+rVV10": [10.9, 12.4, "at once"], "rev-vdW-DF2": [11.4, 12.8, "at once"], "optB88-vdW": [7.4, 9.5, 11.0], "HSE06-D3(BJ)": [9.8, 11.5, 12.6], "spread": [4.0, 3.3, null]}}}, "fastest_reaction_by_r²SCAN+rVV10_at_250_C": {"equation": "O–H* + MoO₂(acac)₂ → O–MoO₂(acac)* + Hacac", "doubts": ["Some of these results are doubtful; see the notes after them."], "sort": "exchange of its acac with the face's O–H", "lengths_at_its_top_Å": {"O–H, parting": 0.98, "H–O, forming": 1.74, "Mo–O, forming": 2.18}, "reaction_energy_with_the_by_product_in_the_gas_eV": {"r²SCAN+rVV10": 0.22, "rev-vdW-DF2": 0.33, "optB88-vdW": 0.04, "HSE06-D3(BJ)": 0.16, "spread": "0.29 eV (132%)"}, "vibrations": "estimated", "log10_prefactor_per_second_at_250_C": 9.0, "notes_on_the_results": {"doubts": ["Other bonds changed too, or an inhibitor was pushed up, and the energies include that."]}}, "notes_on_the_results": {"doubts": ["The bound precursor comes within 2.6 Å of its periodic image, so its energy includes that contact.", "D3's coefficients for Mo switch near these structures, by a step of about 0.14 eV for each such atom, so HSE06-D3(BJ)'s values are less sure."]}}}, "precursor_on_a_layer_with_one_molecule_missing": {"Mo(110)": {"cell": "1.54 nm², with 144 atoms in the slab and its layer, 2×2 k-points and a cutoff of 540 eV", "doubts": ["Some of these results are doubtful; see the notes after them."], "not_searched": ["No further reaction was searched, since in the learned potential the precursor reacts freely with the face itself."], "whole_molecule": {"held_by": "bonding of its O to the face's Mo and bonding of its Mo to the face's Mo", "shortest_distances_Å": {"its O to the face's Mo": 2.03}, "height_of_its_Mo_above_the_undisturbed_layer's_highest_heavy_atom_Å": -0.7, "bader_charge_of_the_bound_molecule_e": -1.96, "binding_energy_eV": {"r²SCAN+rVV10": -2.95, "rev-vdW-DF2": -2.15, "optB88-vdW": -2.44, "spread": "0.80 eV (27%)"}, "vibrations": "estimated", "desorption": {"log10_prefactor_per_second_at_250_C": 23.3, "log10_rate_constant_per_second": {"r²SCAN+rVV10": [-11.2, -4.6, -0.1], "rev-vdW-DF2": [-1.6, 3.2, 6.4], "optB88-vdW": [0.4, 4.0]}}}, "fastest_reaction_by_r²SCAN+rVV10_at_250_C": {"equation": "MoO₂(acac)₂ → C₁₀H₁₃MoO₆* + H*, by C–H scission", "doubts": ["Some of these results are doubtful; see the notes after them."], "sort": "scission of one of its C–H bonds", "lengths_at_its_top_Å": {"C–H, parting": 1.54}, "reaction_energy_eV": {"r²SCAN+rVV10": -3.04, "rev-vdW-DF2": -2.15, "optB88-vdW": -2.4, "spread": "0.89 eV (29%)"}, "vibrations": "estimated", "log10_prefactor_per_second_at_250_C": 12.7, "notes_on_the_results": {"doubts": ["By r²SCAN+rVV10 at 250 °C its H could return within a second, so its rate holds only if that H is carried off.", "The search moved inhibitors by up to 1.8 Å across the face, and the energies include that. No barrier to those moves was calculated, so the layer may block more than this shows."]}}, "notes_on_the_results": {"doubts": ["The search moved inhibitors by up to 1.8 Å across the face, and the energies include that. No barrier to those moves was calculated, so the layer may block more than this shows."]}}, "Al₂O₃": {"note": "These take the layer as given, though r²SCAN+rVV10 doesn't show it to stay at 150 or 250 or 350 °C.", "cell": "1.11 nm², with 147 atoms in the slab and its layer, 1×1 k-points and a cutoff of 540 eV", "doubts": ["Some of these results are doubtful; see the notes after them."], "not_searched": ["No attack on the inhibitor was searched, since none of the usual sorts suits it and this precursor.", "The clean face's reaction MoO₂(acac)₂ → MoO₂(acac)* + acac* wasn't searched here.", "The clean face's reaction O–H* + MoO₂(acac)₂ → O–MoO(OH)(acac)₂* wasn't searched here."], "whole_molecule": {"held_by": "no bond or hydrogen bond, going by distances", "shortest_distances_Å": {"its O to an inhibitor's H": 2.3}, "height_of_its_Mo_above_the_undisturbed_layer's_highest_heavy_atom_Å": 1.0, "bader_charge_of_the_bound_molecule_e": -0.02, "binding_energy_eV": {"r²SCAN+rVV10": -1.1, "rev-vdW-DF2": -0.95, "optB88-vdW": -1.39, "HSE06-D3(BJ)": -1.11, "ωB97M-V": -1.22, "spread": "0.44 eV (40%)"}, "vibrations": "estimated", "desorption": {"log10_prefactor_per_second_at_250_C": 18.6, "log10_rate_constant_per_second": {"r²SCAN+rVV10": [6.8, 9.1], "rev-vdW-DF2": [8.6, 10.5, 11.8], "optB88-vdW": [3.3, 6.3, 8.2], "HSE06-D3(BJ)": [6.6, 8.9, 10.5], "ωB97M-V": [5.3, 7.9, 9.6]}}}, "notes_on_the_results": {"doubts": ["The bound precursor comes within 2.9 Å of its periodic image, so its energy includes that contact.", "D3's coefficients for Mo switch near these structures, by a step of about 0.13 eV for each such atom, so HSE06-D3(BJ)'s values are less sure."]}}}, "run_times": {"about": "Measured hours of all the calculations that this pair draws on, most of which other records share. A card is a GPU.", "programs": ["dft", "dft", "PET-MAD-S 1.6.0", "dft-python", "simple-dftd3 1.7"], "r²SCAN+rVV10": {"core_hours": 2685.88}, "rev-vdW-DF2": {"core_hours": 238.0}, "optB88-vdW": {"core_hours": 240.99}, "HSE06-D3(BJ)": {"core_hours": 80.88, "card_hours": 0.13}, "ωB97M-V": {"core_hours": 348.12, "card_hours": 0.19}, "searches, and other runs": {"core_hours": 1360.71, "card_hours": 0.52}}}